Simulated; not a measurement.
{"formula": "Fe2NiRuP2", "space_group": "Pmc2_1", "property": "plasma frequency and Fermi velocity", "method": {"name": "r²SCAN", "program": "The DFT code and BoltzTraP2 26.3.1", "known_error": "In our tests on 28 metals, its plasma frequencies missed the measured ones by 13% in the median and were mostly too high, most of all in the magnets Fe and FeSn, at 1.7 and 2.6 times the measured."}, "notes": ["BoltzTraP2 interpolated the bands from 252 irreducible k-points. The sums over the Fermi surface are at 300 K, without spin–orbit coupling. The plasma frequency is Drude's, unscreened. All electrons are taken to have one mean free path λ, which isn't calculated. Correlations that make electrons heavier are left out.", "These are the figures of the magnetic order that is given, and can change much with that order.", "The remaining notes are on the crystal's structure and ground state.", "r²SCAN puts the magnetic metals Cr, Fe and Co too low in energy beside many of their compounds, so one that has been made can seem unstable, most of all where that element is among its competing phases.", "r²SCAN can give a metal moments that are too large, or that the real one lacks, and can choose the wrong order."], "structure": {"cell": {"a": 3.569, "b": 6.604, "c": 5.783}, "sites": [["Fe", "2a", 0, 0.0739, 0], ["Fe", "2b", 0.5, 0.1815, 0.335], ["Ni", "2a", 0, 0.3194, 0.6068], ["Ru", "2b", 0.5, 0.408, 0.9427], ["P", "2a", 0, 0.3612, 0.2224], ["P", "2b", 0.5, 0.1254, 0.7081]], "relaxed_in": "r²SCAN", "starting_structure": "a calculated one from the Open Quantum Materials Database"}, "values": {"plasma_frequency_eV": 2.5, "rms_fermi_velocity_1e5_m_per_s": 2.6, "resistivity_times_mean_free_path_1e-16_ohm_m2": 22.3, "lowest_plasma_frequency_eV": 2.15, "highest_plasma_frequency_eV": 2.84, "resistivity_times_mean_free_path_along_best_axis_1e-16_ohm_m2": 16.5, "resistivity_times_mean_free_path_along_worst_axis_1e-16_ohm_m2": 30.6, "spin_polarisation_of_current_percent": 22}, "ground_state": {"method": "r²SCAN", "program": "dft", "energy_above_hull_meV_per_atom": 22, "magnetic_order": "ferromagnetic"}, "notes_on_the_results": {"notes": ["The plasma frequency is 2.84 eV along a, 2.45 along c and 2.15 along b, with a root mean square of 2.50.", "The resistivity times λ is 16.5 × 10⁻¹⁶ Ω m² along a, 24.3 along c and 30.6 along b, with a harmonic mean of 22.3.", "The mean plasma frequency is 1.95 eV for the majority spin and 1.56 eV for the minority spin, which add in squares. In these sums the two spins have 0.15 and 0.25 states per eV and atom, with root-mean-square velocities of 3.29 and 2.07 × 10⁵ m/s. With one relaxation time, the current's spin polarisation is 22%, in favour of the majority spin."]}, "run_times": {"this_property": ["r²SCAN single point with band energies, 3 runs (12 atoms, 660 k-points, spin-polarised): from 35 s (bands at 105 k-points) to 57 s (bands at 320 k-points) on 16 vCPUs (AMD EPYC), summing to 2.5 min.", "BoltzTraP2, band interpolation and Boltzmann transport, 2 runs (12 atoms, 9 bands): 6 s (105 irreducible k-points) and 6 s (252 irreducible k-points) on 4 vCPUs (AMD EPYC).", "Together these used 40 vCPU-minutes."]}}